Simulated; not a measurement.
{"formula": "RbZn2(BO3)Cl2", "space_group": "R32", "property": "dielectric response", "method": {"name": "r²SCAN perturbation theory, at 0 K", "program": "dft", "known_error": "In our tests against measurements, in r²SCAN, electronic permittivities of main-group and closed-shell compounds were typically 4% too high (65 crystals), and static ones under 20 were 4% off (85, mostly measured at room temperature)."}, "notes": ["The indices and the reflectance, at normal incidence, hold well below the gap and above the vibrations, and the polarisability is by Clausius and Mossotti's relation. A single permittivity is a mean over directions, and the single index and the reflectance follow from the mean electronic permittivity. The principal indices are listed lowest first, and the birefringence is their spread.", "Tensors have x along a and y in the plane of a and b, and a Born tensor is that of the atom at its site's listed position, with a row for each direction of the field.", "The listed frequencies are harmonic, at Γ and transverse, with each degenerate set given once. Stability away from Γ wasn't calculated.", "The static permittivity is for a cell that keeps its shape, so it leaves out any part from a piezoelectric strain.", "The remaining notes are on the crystal's structure and ground state.", "The gap in r²SCAN is typically 20 to 30% too narrow, by our tests."], "structure": {"cell": {"a": 4.972, "c": 27.379}, "sites": [["Rb", "3a", 0, 0, 0], ["Zn", "6c", 0, 0, 0.1926], ["B", "3b", 0, 0, 0.5], ["O", "9e", 0.7236, 0, 0.5], ["Cl", "6c", 0, 0, 0.275]], "relaxed_in": "r²SCAN", "starting_structure": "a calculated one from the Open Quantum Materials Database"}, "values": {"static_permittivity": 4.73, "electronic_permittivity": 2.39, "ionic_permittivity": 2.34, "refractive_index": 1.55, "principal_refractive_indices": [1.544, 1.548, 1.548], "birefringence": 0.004, "reflectance_below_the_gap": 0.046, "electronic_polarisability_Å3_per_formula_unit": 14.8, "static_permittivity_tensor": [[4.5, 0, 0], [0, 4.5, 0], [0, 0, 5.21]], "electronic_permittivity_tensor": [[2.4, 0, 0], [0, 2.4, 0], [0, 0, 2.38]], "born_charges_e": [{"site": "Rb", "mean": 1.18, "tensor": [[1.18, 0, 0], [0, 1.18, 0], [0, 0, 1.17]]}, {"site": "Zn", "mean": 2.0, "tensor": [[1.99, -0.02, 0], [0.02, 1.99, 0], [0, 0, 2.01]]}, {"site": "B", "mean": 2.08, "tensor": [[2.92, 0, 0], [0, 2.92, 0], [0, 0, 0.4]]}, {"site": "O", "mean": -1.75, "tensor": [[-2.67, 0, 0], [0, -1.64, -0.32], [0, -0.34, -0.94]]}, {"site": "Cl", "mean": -1.0, "tensor": [[-0.81, 0, 0], [0, -0.81, 0], [0, 0, -1.38]]}], "infrared_active_frequencies_cm-1": [38, 74, 93, 113, 163, 196, 218, 279, 391, 494, 692, 715, 1262], "permittivity_that_each_adds": [0.01, 0.55, 0.0, 0.56, 0.26, 0.18, 0.06, 0.17, 0.34, 0.02, 0.02, 0.02, 0.15], "other_optical_frequencies_cm-1": [138, 311, 970], "highest_polar_longitudinal_frequency_cm-1": 1322}, "ground_state": {"method": "r²SCAN", "program": "dft", "energy_above_hull_meV_per_atom": 0, "magnetic_order": "none"}, "notes_on_the_results": {"notes": ["Of the 2.34 that the ions add to the mean permittivity, 0.56 comes from the vibration at 113 cm⁻¹ (kinetic energy 63% Cl and 34% Rb), 0.55 from that at 74 cm⁻¹ (73% Rb and 12% O) and 0.34 from that at 391 cm⁻¹ (63% O, 25% Zn and 12% B). The polar vibrations' mean frequency, weighted by what each adds and taken over inverse squares, is 119 cm⁻¹. That leaves out those under 74 cm⁻¹, which together add only 0.01.", "The lowest optical vibration's kinetic energy is 37% Rb, 27% Zn, 17% Cl and 15% O, and the highest one's 74% B and 26% O."]}, "run_times": {"this_property": ["r²SCAN DFPT Γ-point phonons, permittivity and Born charges with their ground state (9 atoms, 49 k-points, further k-points of its own for the field's response): 23 s on 16 vCPUs (AMD EPYC)."]}}